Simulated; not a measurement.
{"formula": "In2Se3", "space_group": "P6_1", "property": "barrier to an atom's migration", "of": {"atom": "Se", "mechanism": "interstitial", "path": "the easiest"}, "method": {"name": "HSE06 in a supercell, on paths from nudged elastic bands in the learned potential PET-MAD", "program": "The DFT code, with UPET 0.3.1 and ASE 3.30 for the paths", "known_error": "In our tests on 21 barriers of charged defects in insulators, nearly all of them vacancies, HSE06 missed the measured one by 0.16 eV on average and was too low in 17, where r²SCAN missed by 0.13 eV; none of those defects was neutral."}, "notes": ["The barrier is the least energy, above the lowest form of one isolated interstitial, at which the hops that were found join into an endless path. The energy to make the interstitial, its binding to other defects, and zero-point motion are left out.", "The supercell has 90 atoms and repeats every 12.5 Å, with the crystal's lattice held. The supercell is neutral, but its interstitial may pass charge to the crystal's bands, and a real one may be charged. The lattice is r²SCAN+rVV10's, and HSE06's own could give another barrier. Nothing is added to HSE06 for the dispersion forces that the ground state's method has.", "The potential's own figures, the hops' lengths and the size corrections come from structures that the learned potential PET-MAD relaxed and DFT didn't. The potential was trained on r²SCAN.", "Each energy has its own size correction, for the strain between the defect and its periodic copies, which the potential finds in a cell of 270 atoms.", "HSE06 samples the supercell's whole zone with one special k-point.", "An element's sites are numbered in the order in which the structure lists them.", "The search follows a limited number of forms and hops, and can miss a lower path.", "Fixed settings of the search for hops, unless a run says otherwise: BFGS relaxes the defect's forms to 0.015 eV/Å or for 150 steps, whichever comes first. Each hop is first relaxed halfway along, in up to 5 of the roomiest ways past the atoms in between. Only hops that may bear on a barrier, and a few more, get a band, by one of those ways. Another way gets one only if its middle lies below that band's top, so a lower way can be missed. A band starts with 5 to 9 images between its ends, and has springs of 1 eV/Å² and the improved tangent. FIRE moves it to 0.3 eV/Å or for 25 steps, and then, with its top image climbing and looser limits for the others, to 0.04 eV/Å or for 80 steps. A band that passes a resting place is split there. A top image that hasn't settled is then moved on its own, by BFGS. A hop is given up if its ends relax to other places, if over 0.12 eV/Å is left on its top image, or if an atom jumps over 2.2 Å between images. In a larger cell BFGS relaxes each form and saddle to 0.01 eV/Å or for 110 steps, with a saddle kept from moving along its unstable mode, or along its band if none is found. It counts as lost there if its fastest atom's distance to one of its 4 nearest neighbours changes by over 0.3 Å. Any band still running 120 minutes into the search is stopped, and so is any relaxation at 180 minutes.", "Fixed settings of the denser bands in PET-MAD: up to 12 hops that still have no saddle, and may decide the easiest path or the barrier that was asked for, get such bands from two starts, and keep the lower. Those have 7 to 35 images between their ends, whatever number the run has set, and springs of 5 eV/Å². FIRE moves them whole for up to 250 steps, and only then do their top images climb, by BFGS. They are given up 220 minutes into the search, and in this potential the search's other two limits on time are 180 minutes longer than usual.", "Fixed settings of DFT's correction of a hop: it takes up to 10 quasi-Newton steps, which start from the potential's force constants and move no atom over 0.2 Å. They end once the next is predicted to change the energy by under 0.02 eV, or 0.06 after the last that is allowed, and that change is added. A saddle whose first forces reach 0.15 eV/Å (rms) is also tested by a step off it, if any step is left. HSE06 takes its own such steps after the semilocal functional's, from that one's geometry and force constants wherever it has settled the cell.", "The remaining notes are on the crystal's structure and ground state.", "The gap in r²SCAN+rVV10 is typically 20 to 30% too narrow, by our tests."], "caution": "Some of these results are doubtful; see the notes after them.", "structure": {"cell": {"a": 7.192, "c": 19.346}, "sites": [["In", "6a", 0.0096, 0.3109, 0], ["In", "6a", 0.0167, 0.6717, 0.1389], ["Se", "6a", 0.0305, 0.6643, 0.3514], ["Se", "6a", 0.0418, 0.6946, 0.0029], ["Se", "6a", 0.0748, 0.346, 0.1462]], "relaxed_in": "r²SCAN+rVV10", "starting_structure": "a measured one from the Crystallography Open Database"}, "values": {"barrier_eV": 0.37, "path_crosses_the_crystal": "along c", "hops_calculated_in_DFT": [{"between": "form B and form B", "atoms_move_by_Å": [1.8, 1.7, 0.89], "saddle_above_the_lowest_form_eV": 0.37}, {"between": "form A and form A", "atoms_move_by_Å": [1.94, 1.48, 0.93], "saddle_above_the_lowest_form_eV": 0.41}], "energy_above_the_lowest_form_eV": {"form A": 0.0, "form C": 0.12, "form B": 0.2}, "neighbours_of_the_atom_that_moves_farthest": {"at_the_limiting_saddle": "2 In at 2.63 to 3.00 Å and 1 Se at 2.39 Å", "nearest_other_atom_there": "Se at 3.19 Å", "nearest_In_there_had_they_not_moved": "2.37 to 3.02 Å"}, "size_correction_in_the_barrier_eV": 0.04, "by_the_learned_potential_alone": {"barrier_eV": 0.32, "energies_along_the_limiting_hop_without_size_correction_eV": [0.06, 0.11, 0.19, 0.24, 0.28, 0.15, 0.06], "limiting_hop_bows_by_Å": 0.2}}, "ground_state": {"method": "r²SCAN+rVV10", "program": "dft", "energy_above_hull_meV_per_atom": 0, "magnetic_order": "none"}, "notes_on_the_results": {"notes": ["As the potential relaxes it, without DFT, the interstitial can rest in several forms. Form A is a pair of Se atoms 2.35 Å apart, in place of one on a site of Se1. Form B, which is 0.06 eV higher, is a pair of Se atoms 2.52 Å apart, in place of one on a site of Se3. Form C, which is 0.11 eV higher, is at (0.12, 0.49, 0.22), with 1 In at 2.53 Å and 1 Se at 2.35 Å. Form D, which is 0.28 eV higher, is a pair of Se atoms 2.38 Å apart, in place of one on a site of Se1. Form E is 0.32 eV higher, F is 0.56 eV higher and G is 0.71 eV higher.", "The search found no way from form A onto the endless path that is as low as the path itself, whose forms lie about 0.2 eV or more above that one. That difference is part of the barrier, which therefore suits interstitials that have had time to settle among their forms. One that is already on the path moves more easily.", "For comparison, r²SCAN+rVV10 by the DFT code puts the limiting saddle 0.34 eV above the same form of the interstitial, with the same correction for the cell's size, where HSE06 has 0.37.", "The interstitial and the saddle were both started with a spin, and ended with none.", "On the interstitial as r²SCAN+rVV10 had relaxed it, HSE06 found forces of 0.09 eV/Å (rms), and took 1 step, which moved atoms by up to 0.03 Å. On the saddle as r²SCAN+rVV10 had relaxed it, HSE06 found forces of 0.09 eV/Å (rms), and took 1 step, which moved atoms by up to 0.11 Å.", "Of 53 candidate hops, the potential has a finished band for 13. The search dropped 6 of the 53 beforehand, for lying over about 5 eV halfway or for sliding to another resting place. With no correction for the cell's size, it has the limiting hop's top at 0.28 eV. The lowest hops that this calculation left to the potential are one from form C to form B, in which 3 atoms move together, by 2.26, 1.63 and 0.89 Å, with its top at 0.44 eV; one from form C to form B, in which 2 atoms move together, by 1.54 and 0.89 Å, at 0.45 eV; one from form C to form D, in which 2 atoms move together, by 1.92 and 1.15 Å, at 0.51 eV. Those with no finished band include one from form B to form E, in which 3 atoms move, by 3.28, 0.90 and 0.89 Å, whose roughly relaxed middle lies at 0.42 eV.", "For such a defect a potential can be much farther from DFT than for a simple ion in a salt. To the potential this lattice is squeezed, with a mean pressure of 0.6 GPa, which can shift its own values.", "In the supercell the potential has 0.28 eV for the saddle that limits its own easiest path, and on the same structures, with no atom moved, a second potential, PET-OMat, has 0.30 eV."]}, "run_times": {"this_property": ["HSE06 single point (30 atoms, 4 k-points): 25 s on 16 vCPUs (AMD EPYC).", "HSE06 single point, 10 runs (91 atoms, 1 k-point, spin-polarised): 3.6 to 9.7 min each on 32 vCPUs (AMD EPYC), summing to 50 min.", "r²SCAN+rVV10 single point (30 atoms, 4 k-points): 13 s on 4 vCPUs (AMD EPYC).", "r²SCAN+rVV10 single point, 10 runs (91 atoms, 1 k-point, spin-polarised): 46 to 64 s each on 16 vCPUs (AMD EPYC), summing to 8.7 min.", "The learned potential PET-MAD, relaxations and nudged elastic bands for an interstitial's hops, then single points of the smaller cell in PET-OMat (91 atoms, at least 13 paths, minima and saddles relaxed again with 271 atoms): 2.8 h on 16 vCPUs (AMD EPYC).", "The learned potential PET-MAD, finite-difference Hessian to precondition DFT's steps, 5 runs (91 atoms): 74 to 90 s each on 4 vCPUs (AMD EPYC), summing to 7.0 min.", "Together these used 75 vCPU-hours."]}}